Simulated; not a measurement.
{"property": "adsorption energy beyond DFT", "adsorbate": "CF2", "adsorbate_name": "difluorocarbene", "adsorbate_formula": "CF2", "surface": "bare Ru(0001)", "series": ["Adsorption of CFx on bare Ru(0001), changing the number of F", "Adsorption of CF2 on the close-packed faces of bare metals, changing the metal", "Adsorption of CF2 on the metals, nitrides and oxides that meet in selective deposition, changing the surface", "Adsorption of CF2 on Ru(0001), changing how the surface is ended"], "definition": "The energy of the slab with one adsorbate, less those of the relaxed clean slab and the free adsorbate, so that a negative one means binding. It has no zero-point, thermal or spin–orbit term.", "slab": "The slab was cut from the bulk crystal, with 4 atomic layers. The lowest 2 are held at the bulk's places. Its cell has 64 Ru, and one adsorbate on one side, which is 0.99 per nm².", "structures": "A value beyond DFT is from single points on r²SCAN+rVV10's lattice and structures, and not at its own minimum. The structure with the adsorbate is the lowest found in which it stays whole, from poses that learned potentials proposed. Its C is bonded to 2 Ru of the surface; 1 of its F is bonded to 1 Ru of the surface.", "methods": {"RPA": "Exact exchange and the RPA's correlation on PBEsol's orbitals, with PAW, cutoffs of 570 eV for the orbitals and 200 eV for the response, and the DFT code's own corrections for that cutoff and for the mesh. It takes the whole slab, without spin, in a cell 22 Å high, with a shifted 2×2 mesh, and the free adsorbate in a box. The slab has Fermi–Dirac smearing of 0.1 eV.", "the functionals": "Plane-wave PAW DFT, with a dipole correction and Gaussian smearing of 0.2 eV, extrapolated to none. r²SCAN+rVV10 relaxed the slabs at a cutoff of 570 eV with a shifted 2×2 mesh, and their energies are single points with a shifted 3×3 mesh. rev-vdW-DF2 and vdW-DF2 each relaxed the lowest structure and its references again, with no search of its own (so a looser form may be lower in it) and with the slab scaled to its own lattice, at 510 eV (570 for vdW-DF2). The free adsorbate is in a box, at Γ with 0.01 eV of smearing. The DFT code's cutoffs are the middle of a smooth edge, and its single points have its search for lower electronic states. The slab's runs have no spin."}, "known_errors": {"beyond DFT": "This sort of face and adsorbate is unchecked against measurements. Against 16 measured energies of NH₃ and small organic molecules on Cu, Ag, Au and Pt, RPA erred by 0.12 eV (18%) on average, and missed our marks for changes between like cases; r²SCAN+rVV10 erred by 0.22 eV (31%) in the same cases. In tests of convergence alone, a finer mesh or a higher response cutoff moved the RPA by 0.01 eV (1%) on average.", "the functionals": "Against 21 measured energies of atoms, CH₃, CO and NO on late transition metals, most at a higher coverage than ours, r²SCAN+rVV10 failed our check. It missed them by 0.55 eV on average (23% of their mean), always binding too strongly, and changes between like cases by 0.14 eV (38%). The other methods' errors in the energies were 20% in rev-vdW-DF2, 8% in vdW-DF2 and 8% in RPBE. For CO and NO alone r²SCAN+rVV10's error was 51%, and it put CO on another site on 4 of 5 metals where it is measured on top. None of those adsorbates had F. Against the RPA on its own structures, on Cu, Ru, Mo and TiN, r²SCAN+rVV10 bound molecules more strongly by 0.42 eV on average (44%, in 38 cases), and atoms and radicals by 0.45 eV (12%, in 17). rev-vdW-DF2 did so by 21% and 13%. In 70 random cases, two searches that were at least as thorough as this one differed by over 0.05 eV in five (by up to 1.2 eV, or about 50%), and in a sixth only one of them found a minimum with the molecule whole. So a lower structure is missed in a few per cent or more. In 25 cases, 1.3 to 2 times the area moved the energy by 0.02 eV on average (1%), and 0.19 at most. On ten metallic faces two more held layers moved CO's and O's energies by 0.06 eV on average (2%), and by 0.13 at most."}, "adsorption_energy_eV": {"RPA": -2.13, "r²SCAN+rVV10": -2.9, "rev-vdW-DF2": -2.66, "vdW-DF2": -2.11}, "agreement": "All the methods agree on the sign.", "structure": {"about": "In Å, from the slab's nearest atom, with z along the outward normal.", "cell_ang": [[10.788, 0.0, 0.0], [-5.394, 9.343, 0.0], [0.0, 0.0, 23.0]], "adsorbate": ["C -0.88 1.06 1.53", "F -0.16 1.47 2.59", "F -2.00 0.41 2.14"], "nearest_atoms_of_the_slab": ["Ru 0.00 0.00 0.00", "Ru -1.36 2.35 0.00", "Ru -2.75 -0.02 -0.07", "Ru 1.36 2.36 -0.09", "Ru -1.37 -2.36 -0.09", "Ru -4.08 2.34 -0.09", "Ru -1.36 0.78 -2.13", "Ru 2.67 -0.01 -0.08", "Ru -0.03 4.67 -0.08", "Ru -4.08 -2.35 -0.09"]}, "run_times": ["the RPA on PBEsol's orbitals, in the DFT code, 3 runs (3 to 67 atoms): 18 to 156 s each on one H200."]}